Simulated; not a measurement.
{"formula": "Bi12GeO20", "space_group": "I23", "property": "electric field gradients and quadrupole couplings", "method": {"name": "r²SCAN", "program": "dft", "known_error": "In our tests on 74 crystals, 83 quadrupole couplings of various elements lay typically 10% from the measured ones, and within 25% four times in five, though small ones can be far off."}, "notes": ["The gradients are for atoms at rest. Vzz is the tensor's principal value of largest size. A coupling is the size of eQVzz/h, for the isotope's tabulated quadrupole moment Q (Stone, IAEA, INDC(NDS)-0833, 2021, and for Bi arXiv:2503.19488). A site's number counts its element's sites in the structure's order. The gradients are calculated with harder PAW data than usual, which can change the gradients at elements other than Bi by about a tenth.", "Spin–orbit coupling is left out, which can move the gradients at and beside Bi. In our tests it moved some heavy elements' by next to nothing, and Bi's in Bi₂Se₃ by over half.", "The remaining notes are on the crystal's structure and ground state.", "With spin–orbit coupling a gap in r²SCAN is usually too narrow, so it needn't be nearer the real one than the gap without."], "caution": "The crystal's structure or ground state is in some doubt; see the notes after the results.", "structure": {"cell": {"a": 10.191}, "sites": [["Bi", "24f", 0.0165, 0.1762, 0.6813], ["Ge", "2a", 0, 0, 0], ["O", "8c", 0.1003, 0.1003, 0.1003], ["O", "8c", 0.3049, 0.3049, 0.3049], ["O", "24f", 0.0127, 0.3663, 0.2515]], "relaxed_in": "r²SCAN", "starting_structure": "a measured one from the Crystallography Open Database"}, "values": {"sites": {"Bi": {"Vzz_1e21_V_per_m2": -62.9, "asymmetry": 0.18, "Vzz_axis": "at 22° to its shortest bond (to O)", "isotope": "209Bi", "quadrupole_coupling_size_MHz": 641, "highest_NQR_line_MHz": 107}, "Ge": {"Vzz_1e21_V_per_m2": 0.0}, "O1": {"Vzz_1e21_V_per_m2": 7.37, "asymmetry": 0.0, "isotope": "17O", "quadrupole_coupling_size_MHz": 4.56, "highest_NQR_line_MHz": 1.37}, "O2": {"Vzz_1e21_V_per_m2": -6.31, "asymmetry": 0.0, "isotope": "17O", "quadrupole_coupling_size_MHz": 3.9, "highest_NQR_line_MHz": 1.17}, "O3": {"Vzz_1e21_V_per_m2": 6.13, "asymmetry": 0.74, "isotope": "17O", "quadrupole_coupling_size_MHz": 3.79, "highest_NQR_line_MHz": 1.05}}}, "ground_state": {"method": "r²SCAN", "program": "dft", "energy_above_hull_meV_per_atom": 0, "magnetic_order": "none"}, "notes_on_the_results": {"notes": ["By Löwdin's projections, Bi's p orbital along the axis of Vzz holds 0.68 electrons, and the two across it 0.53 each on average. These counts move charge from anions to cations, so they compare only between sites with like neighbours, and to about 0.03 electron. So small an imbalance says little about the gradient.", "The remaining notes are on the crystal's structure and ground state.", "The ground state's band edges weren't searched for again with spin–orbit coupling, so its gap with that may be too wide.", "Without spin–orbit coupling, a wide gap in r²SCAN of an oxide of Bi is typically within about 10% of the measured edge of absorption."]}, "run_times": {"this_property": ["r²SCAN single point with electric field gradients (33 atoms, 5×5×5 k-mesh, 800 eV cutoff): 38 s on 16 vCPUs (AMD EPYC).", "r²SCAN single point (33 atoms, 5×5×5 k-mesh): 14 s on 16 vCPUs (AMD EPYC).", "Together these used 14 vCPU-minutes."]}}